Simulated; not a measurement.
{"formula": "NaLiNpBr6", "space_group": "P-31c", "property": "relaxed structure and formation energy", "method": {"name": "r²SCAN+rVV10", "program": "dft", "known_error": "On compounds of Pa to Cm in our tests, with or without rVV10, it missed over 50 measured formation enthalpies by 0.07 to 0.08 eV per atom and 147 volumes by 2.2% on average."}, "notes": ["A learned potential took the relaxation's first steps, and DFT finished it. No distortion of lower symmetry was looked for, except any that an order of spins or orbitals brings, so the crystal may be unstable against one.", "The values with spin–orbit coupling rest on a further run, with no atom moved and the spins started along c. All the others leave it out. With Pa to Cm we haven't tested the coupling's effect on the formation energy against measurement, and it can differ much between functionals and between programs.", "The hull is built from a list of measured and predicted phases of these elements, in the same method. Most of those were relaxed by a learned potential and then loosely by DFT, which in a few left the potential's cell as it was.", "In our tests the cohesive energies of Th to Cm missed by up to 1 eV per atom.", "The formation energy is relative to bcc Na, bcc Li, α-Np and solid Br₂.", "Our list of phases has no other structure of this formula, so none was compared.", "A partly filled 5f shell has several states in r²SCAN, and a calculation can end in one that is up to 0.1 eV per atom above the lowest, with another gap and another ranking of the magnetic orders.", "The moments on neptunium are the spins alone, without the orbital moment, which opposes the spin and is usually as large or larger. The real moments on neptunium, and their order, may be quite different, or they may vanish.", "Neptunium has no stable isotope, so this crystal is radioactive.", "Its gap is called direct or indirect in the zone of the magnetic cell, which is twice as large as the crystal's primitive cell and folds its bands. r²SCAN puts the filled 5f levels of neptunium too high and the empty ones too low, so the real gap may be much wider than r²SCAN's, as it was by 1.5 to 2 eV in our tests of three dioxides.", "With spin–orbit coupling a gap in r²SCAN+rVV10 is usually too narrow, so it needn't be nearer the real one than the gap without.", "r²SCAN+rVV10 can choose the wrong magnetic order, or give one to a crystal that really has none."], "caution": "Some of these results are doubtful; see the notes after them.", "structure": {"cell": {"a": 6.931, "c": 12.917}, "sites": [["Na", "2b", 0, 0, 0], ["Li", "2c", "1/3", "2/3", 0.25], ["Np", "2d", "2/3", "1/3", 0.25], ["Br", "12i", -0.0039, 0.3487, 0.6283]], "relaxed_in": "r²SCAN+rVV10", "before_relaxation": {"source": "a calculated one from the Alexandria database", "space_group": "P-31c", "cell": {"a": 7.072, "c": 13.401}, "sites": [["Na", "2b", 0, 0, 0], ["Li", "2c", "1/3", "2/3", 0.25], ["Np", "2d", "2/3", "1/3", 0.25], ["Br", "12i", 0.0003, 0.3537, 0.6321]]}}, "values": {"formation_energy_eV_per_atom": -1.703, "energy_above_hull_meV_per_atom": 0, "cohesive_energy_eV_per_atom": 3.54, "band_gap_eV": 1.69, "gap_is_direct": false, "least_direct_gap_eV": 1.7, "density_g_per_cm3": 4.61, "volume_Å3_per_atom": 29.86, "magnetic_order": "antiferromagnetic", "kind_of_order_is_decided_in_this_method": false, "net_moment_μB_per_formula_unit": 0.0, "formation_energy_with_spin_orbit_eV_per_atom": -1.698, "band_gap_with_spin_orbit_eV": 1.52, "dimensions_of_bonding": 3, "is_polar": false, "nearest_neighbours_Å": {"Li–Br": 2.73, "Np–Br": 2.76, "Na–Br": 2.94}, "neighbours": {"Na": "6 Br at 2.94 Å [NaBr₆ octahedron]", "Li": "6 Br at 2.73 Å [LiBr₆ octahedron]", "Np": "6 Br at 2.76 Å [NpBr₆ octahedron, angles 86 to 93°]", "Br": "1 Li at 2.73 Å, 1 Np at 2.76 Å and 1 Na at 2.94 Å"}, "lowest_mixture_of_other_formulas": [{"formula": "Li2NpBr6", "space_group": "P-31c", "share_of_atoms": 0.5, "formation_energy_eV_per_atom": -1.696, "structure_is_by_analogy": true}, {"formula": "Na2NpBr6", "space_group": "P-3m1", "share_of_atoms": 0.5, "formation_energy_eV_per_atom": -1.706, "structure_is_by_analogy": true}], "energy_above_that_mixture_meV_per_atom": -2}, "notes_on_the_results": {"notes": ["Through its 6 Br, Na shares corners with 6 Li and 6 Np. Through its 6 Br, Li shares edges with 3 Np, and corners with 6 Na. Through its 6 Br, Np shares edges with 3 Li, and corners with 6 Na.", "The magnetic order is undecided, since the states that were compared may fill their orbitals differently.", "Its band edges weren't searched for again with spin–orbit coupling, so its gap with that may be too wide."]}, "run_times": {"relaxation_and_ground_state": ["The learned potential PET-OMat, first guess at the structure, which DFT may not use (18 atoms): 7 s on 4 vCPUs (AMD EPYC).", "r²SCAN+rVV10 single point (18 atoms, 32 k-points, spin-polarised): 1.9 min on 4 vCPUs (Intel Xeon).", "r²SCAN+rVV10 single point, 15 runs (spin-polarised): from 13 s (18 atoms, 75 k-points, light settings) to 7.1 min (36 atoms, 48 k-points) on 16 vCPUs (Intel Xeon), summing to 25 min.", "r²SCAN+rVV10 relaxation, 3 runs (spin-polarised): from 3.0 min (18 atoms, 75 k-points, 6 steps) to 8.4 min (36 atoms, 12 k-points, 5 steps) on 16 vCPUs (Intel Xeon), summing to 15 min.", "r²SCAN+rVV10 single point with band energies, 3 runs (36 atoms, spin-polarised): from 6.8 min (48 k-points, bands at 42 k-points) to 11 min (48 k-points, bands at 82 k-points) on 16 vCPUs, summing to 27 min.", "r²SCAN+rVV10+SOC single point with band energies (36 atoms, 12 k-points, bands at 10 k-points): 26 min on 16 vCPUs (Intel Xeon).", "Together these used 25 vCPU-hours."]}}